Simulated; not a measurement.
{"formula": "Nb4Ni2C", "space_group": "Fd-3m", "property": "shifts of the vibrations at Γ with pressure", "method": {"name": "harmonic modes at Γ, from force constants by perturbation theory in r²SCAN, in cells with 2% less and more volume, with the shape and atoms relaxed", "program": "The DFT code, with our own scripts for the modes and their slopes", "known_error": "In our only test on a metal, Sb, the slope was nearly twice the measured one, while in 14 insulators without moments, half of 62 measured slopes, all under 10 cm⁻¹ per GPa, were met within 0.4."}, "notes": ["A Grüneisen parameter is −d ln ν/d ln V, and a slope is that times the frequency over the bulk modulus, both at zero pressure and 0 K.", "In our tests, two codes' Grüneisen parameters differed by up to 0.15 for lines above 170 cm⁻¹, and mostly by up to 0.4 for those from 90 to 150, and none under 90 was compared. For a line near 90 cm⁻¹ that pressure softens fast, they were −5.9 and −4.4.", "In our tests on 20 non-magnetic metals in r²SCAN, 1.5 times the k-points along each axis changed the highest line's Grüneisen parameter by 3% or less in 18, and by 10 and 14% in the other two.", "The k-points can move a metal's low modes far: in our tests a denser mesh raised one by half in one metal, and made a large imaginary one real in another."], "caution": "Some of these results are doubtful; see the notes after them.", "values": {"highest_mode_slope_cm-1_per_GPa": 3.7, "highest_mode_gruneisen_parameter": 1.23, "least_gruneisen_parameter_of_modes_from_50_cm-1": -2.8, "modes": [{"frequency_cm-1": 51, "symmetry": "Eu", "allowed_in": "neither Raman nor infrared", "gruneisen_parameter": -2.8, "slope_cm-1_per_GPa": -0.7, "kinetic_energy_and_motion": "Nb 78%, Ni 21%"}, {"frequency_cm-1": 111, "symmetry": "T2g", "allowed_in": "Raman", "gruneisen_parameter": 1.8, "slope_cm-1_per_GPa": 0.9, "kinetic_energy_and_motion": "Nb 68%, Ni 32%"}, {"frequency_cm-1": 117, "symmetry": "Eu", "allowed_in": "neither Raman nor infrared", "gruneisen_parameter": 2.0, "slope_cm-1_per_GPa": 1.1, "kinetic_energy_and_motion": "Nb 79%, Ni 21%"}, {"frequency_cm-1": 118, "symmetry": "T1u", "allowed_in": "infrared", "gruneisen_parameter": 1.8, "slope_cm-1_per_GPa": 0.9, "kinetic_energy_and_motion": "Nb 57%, Ni 42%"}, {"frequency_cm-1": 118, "symmetry": "T2u", "allowed_in": "neither Raman nor infrared", "gruneisen_parameter": 1.5, "slope_cm-1_per_GPa": 0.8, "kinetic_energy_and_motion": "Nb 63%, Ni 37%"}, {"frequency_cm-1": 137, "symmetry": "Eg", "allowed_in": "Raman", "gruneisen_parameter": 1.5, "slope_cm-1_per_GPa": 0.9, "kinetic_energy_and_motion": "Nb 99%"}, {"frequency_cm-1": 137, "symmetry": "T1g", "allowed_in": "neither Raman nor infrared", "gruneisen_parameter": 1.3, "slope_cm-1_per_GPa": 0.8, "kinetic_energy_and_motion": "Nb 84%, Ni 16%"}, {"frequency_cm-1": 150, "symmetry": "T2u", "allowed_in": "neither Raman nor infrared", "gruneisen_parameter": 1.5, "slope_cm-1_per_GPa": 1.1, "kinetic_energy_and_motion": "Nb 85%"}, {"frequency_cm-1": 151, "symmetry": "T2g", "allowed_in": "Raman", "gruneisen_parameter": 1.4, "slope_cm-1_per_GPa": 1.0, "kinetic_energy_and_motion": "Ni 56%, Nb 44%"}, {"frequency_cm-1": 161, "symmetry": "T1u", "allowed_in": "infrared", "gruneisen_parameter": 1.0, "slope_cm-1_per_GPa": 0.7, "kinetic_energy_and_motion": "Nb 49%, Ni 49%"}, {"frequency_cm-1": 173, "symmetry": "T1u", "allowed_in": "infrared", "gruneisen_parameter": 0.78, "slope_cm-1_per_GPa": 0.6, "kinetic_energy_and_motion": "Nb 93%"}, {"frequency_cm-1": 183, "symmetry": "A2u", "allowed_in": "neither Raman nor infrared", "gruneisen_parameter": 1.26, "slope_cm-1_per_GPa": 1.1, "kinetic_energy_and_motion": "Ni 75%, Nb 25%"}, {"frequency_cm-1": 190, "symmetry": "T1g", "allowed_in": "neither Raman nor infrared", "gruneisen_parameter": 2.04, "slope_cm-1_per_GPa": 1.8, "kinetic_energy_and_motion": "Ni 70%, Nb 30%"}, {"frequency_cm-1": 198, "symmetry": "A1g", "allowed_in": "Raman", "gruneisen_parameter": 1.7, "slope_cm-1_per_GPa": 1.5, "kinetic_energy_and_motion": "Nb 89%"}, {"frequency_cm-1": 199, "symmetry": "T1u", "allowed_in": "infrared", "gruneisen_parameter": 1.74, "slope_cm-1_per_GPa": 1.6, "kinetic_energy_and_motion": "Nb 96%"}, {"frequency_cm-1": 203, "symmetry": "T1g", "allowed_in": "neither Raman nor infrared", "gruneisen_parameter": 2.14, "slope_cm-1_per_GPa": 2.0, "kinetic_energy_and_motion": "Nb 86%"}, {"frequency_cm-1": 204, "symmetry": "T2g", "allowed_in": "Raman", "gruneisen_parameter": 1.57, "slope_cm-1_per_GPa": 1.5, "kinetic_energy_and_motion": "Ni 88%"}, {"frequency_cm-1": 204, "symmetry": "A2u", "allowed_in": "neither Raman nor infrared", "gruneisen_parameter": 1.04, "slope_cm-1_per_GPa": 1.0, "kinetic_energy_and_motion": "Nb 99%"}, {"frequency_cm-1": 207, "symmetry": "Eg", "allowed_in": "Raman", "gruneisen_parameter": 1.83, "slope_cm-1_per_GPa": 1.7, "kinetic_energy_and_motion": "Ni 99%"}, {"frequency_cm-1": 209, "symmetry": "T2u", "allowed_in": "neither Raman nor infrared", "gruneisen_parameter": 1.24, "slope_cm-1_per_GPa": 1.2, "kinetic_energy_and_motion": "Nb 88%"}, {"frequency_cm-1": 211, "symmetry": "T1u", "allowed_in": "infrared", "gruneisen_parameter": 1.62, "slope_cm-1_per_GPa": 1.6, "kinetic_energy_and_motion": "Nb 60%, Ni 40%"}, {"frequency_cm-1": 222, "symmetry": "A1g", "allowed_in": "Raman", "gruneisen_parameter": 1.38, "slope_cm-1_per_GPa": 1.4, "kinetic_energy_and_motion": "Ni 89%"}, {"frequency_cm-1": 227, "symmetry": "T2u", "allowed_in": "neither Raman nor infrared", "gruneisen_parameter": 2.27, "slope_cm-1_per_GPa": 2.4, "kinetic_energy_and_motion": "Nb 55%, Ni 44%"}, {"frequency_cm-1": 229, "symmetry": "T2g", "allowed_in": "Raman", "gruneisen_parameter": 1.7, "slope_cm-1_per_GPa": 1.8, "kinetic_energy_and_motion": "Nb 76%, Ni 24%"}, {"frequency_cm-1": 237, "symmetry": "Eu", "allowed_in": "neither Raman nor infrared", "gruneisen_parameter": 2.29, "slope_cm-1_per_GPa": 2.5, "kinetic_energy_and_motion": "Ni 58%, Nb 42%"}, {"frequency_cm-1": 266, "symmetry": "T2g", "allowed_in": "Raman", "gruneisen_parameter": 1.84, "slope_cm-1_per_GPa": 2.2, "kinetic_energy_and_motion": "Nb 100%"}, {"frequency_cm-1": 278, "symmetry": "A2u", "allowed_in": "neither Raman nor infrared", "gruneisen_parameter": 1.74, "slope_cm-1_per_GPa": 2.2, "kinetic_energy_and_motion": "Nb 75%, Ni 25%"}, {"frequency_cm-1": 282, "symmetry": "T1u", "allowed_in": "infrared", "gruneisen_parameter": 1.97, "slope_cm-1_per_GPa": 2.5, "kinetic_energy_and_motion": "Nb 60%, Ni 40%"}, {"frequency_cm-1": 592, "symmetry": "T2u", "allowed_in": "neither Raman nor infrared", "gruneisen_parameter": 1.42, "slope_cm-1_per_GPa": 3.8, "kinetic_energy_and_motion": "C 90%; stretches Nb–C"}, {"frequency_cm-1": 617, "symmetry": "T1u", "allowed_in": "infrared", "gruneisen_parameter": 1.35, "slope_cm-1_per_GPa": 3.8, "kinetic_energy_and_motion": "C 91%; stretches Nb–C"}, {"frequency_cm-1": 643, "symmetry": "T1u", "allowed_in": "infrared", "gruneisen_parameter": 1.26, "slope_cm-1_per_GPa": 3.7, "kinetic_energy_and_motion": "C 99%; stretches Nb–C"}, {"frequency_cm-1": 649, "symmetry": "A2u", "allowed_in": "neither Raman nor infrared", "gruneisen_parameter": 1.36, "slope_cm-1_per_GPa": 4.0, "kinetic_energy_and_motion": "C 99%; stretches Nb–C"}, {"frequency_cm-1": 655, "symmetry": "Eu", "allowed_in": "neither Raman nor infrared", "gruneisen_parameter": 1.23, "slope_cm-1_per_GPa": 3.7, "kinetic_energy_and_motion": "C 99%; stretches Nb–C"}], "bulk_modulus_GPa": 219}, "structure": {"origin_choice": 2, "cell": {"a": 11.66}, "sites": [["Nb", "16c", 0, 0, 0], ["Nb", "48f", 0.4414, 0.125, 0.125], ["Ni", "32e", 0.2038, 0.2038, 0.2038], ["C", "16d", 0.5, 0.5, 0.5]], "relaxed_in": "r²SCAN", "starting_structure": "a calculated one from the Materials Project"}, "ground_state": {"method": "r²SCAN", "program": "dft", "energy_above_hull_meV_per_atom": 0, "magnetic_order": "none"}, "notes_on_the_results": {"notes": ["In frozen waves, with the same functional and other k-points, the mode nearest to the one at 51 cm⁻¹ lies at 62, so that frequency is doubtful.", "If it's really a metal, free electrons largely hide the infrared lines.", "A separate calculation of its harmonic spectrum, by frozen waves, found no imaginary mode at its own wavevectors."]}, "run_times": {"this_property": ["r²SCAN relaxation in a fixed cell, 3 runs (28 atoms, 6×6×6 k-mesh): from 19 s (3 steps) to 29 s (4 steps) on 16 vCPUs (AMD EPYC), summing to 71 s.", "r²SCAN DFPT Γ-point phonons with their ground state, 3 runs (28 atoms, 6×6×6 k-mesh): 1.7 to 1.9 h each on 16 vCPUs (AMD EPYC), summing to 5.4 h.", "Together these used 87 vCPU-hours."]}}